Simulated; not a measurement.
{"formula": "ZnGa2S4", "space_group": "I-4", "property": "point defect", "of": {"defect": "interstitial H"}, "method": {"name": "r²SCAN supercell at one k-point, searched from several starting structures in PBEsol, corrected for its size, and set against HSE06's band edges", "program": "VASP 6.6.1, with our DFT code for the band edges and the permittivity, and pydefect 0.10.1 for the correction", "known_error": "Hydrogen's levels were 0.07 eV from measured ones on average in eight semiconductors, though in wide gaps it came out deep where a shallow state is also seen; formation energies were 0.5 eV off for Schottky and Frenkel pairs, nearly all in halides, and a like calculation of neutral oxygen vacancies was 0.8 eV off."}, "notes": ["Charges from +1 to −3 were calculated, in a supercell of 56 atoms whose images lie 10.6 Å apart. There, at one mean-value k-point, away from Γ, VASP relaxed 14 defect structures with PBEsol, and then, with r²SCAN, the best at each charge that the defect held. A relaxation stops, often at its first step in the second functional, once it is predicted to gain under 4 meV more in the first or 8 meV in the second, and that gain is counted. One that runs out of steps may have up to 50 meV left. The size correction (after Kumagai and Oba) uses a static permittivity of 8.4 to 8.9 by axis.", "Only its likeliest places were calculated, so a lower one may have been missed. Only the nearest neighbours are listed, so longer bonds may be left out. HSE06 often makes so wide a gap too narrow, by a few tenths of an eV or, in the widest, by over 2 eV, so levels may lie further from one edge or both than is given, and one just inside the true gap may be missed. The edges' error also passes into the formation energies of charged states, and of those with a shallow or localised carrier.", "The remaining notes are on the crystal's structure and ground state.", "The gap in r²SCAN is typically 20 to 30% too narrow, by our tests."], "caution": "Some of these results are doubtful; see the notes after them.", "structure": {"cell": {"a": 5.311, "c": 10.399}, "sites": [["Zn", "2a", 0, 0, 0], ["Ga", "2b", 0, 0, 0.5], ["Ga", "2c", 0, 0.5, 0.25], ["S", "8g", 0.241, 0.2503, 0.6301]], "relaxed_in": "r²SCAN", "starting_structure": "a calculated one from the Materials Project"}, "values": {"host_band_gap_eV": 3.54, "stable_charges": [1, -1], "transition_levels": [{"charges": "+1/-1", "above_valence_band_eV": 2.55, "below_conduction_band_eV": 0.99}], "formation_energy_with_fermi_level_at_valence_band_top_eV": {"+1": -0.46, "-1": 4.64}, "formation_energy_with_fermi_level_in_mid_gap_eV": 1.31, "growth_for_these_energies": {"favours_the_defect": "most", "chemical_potentials_from_elements_at_0_K_eV": {"H": -0.71}, "in_equilibrium_with": ["H₂ gas at 1000 K and 1 bar"]}}, "ground_state": {"method": "r²SCAN", "program": "our DFT code", "energy_above_hull_meV_per_atom": 0, "magnetic_order": "none"}, "notes_on_the_results": {"notes": ["Aligned by the mean electrostatic potential, HSE06's valence-band top lies 0.41 eV below r²SCAN's, and its conduction-band bottom 0.20 eV above r²SCAN's, whose gap is 2.93 eV with the supercell's settings. Unless it is said below, a deep level stays put while those edges move, so its depth changes by that edge's shift.", "The level (+1/−1) takes more than one electron at once (negative U), and there the charge 0 lies 0.58 eV higher with its electron self-trapped (and its self-interaction taken out).", "At a charge of +1, it has 1 S at 1.38 Å. At a charge of −1, it has 2 Ga at 1.72 to 1.82 Å.", "These further numbers aren't settled. The distortion that traps the electron costs 0.90 eV, so that its light would peak at 2.23 eV.", "With the Fermi level at the valence-band top, the formation energy is 2.67 eV at a charge of 0. By these runs that charge is never stable.", "H₂ is taken as no richer than at 1000 K and 1 bar, and all else is at 0 K. Steam and hydrogen's other gaseous compounds are counted only as solids at 0 K, so in a crystal that hydrogen reduces easily the true formation energy is higher. With the Fermi level less than 0.46 eV above the valence-band top its energy is below zero, so it would form until it had pushed the Fermi level back."]}, "run_times": {"this_property": ["Our DFT code, r²SCAN single point (7 atoms, 75 k-points): 6 s on 4 vCPUs (AMD EPYC).", "Our DFT code, HSE06 single point with band energies (7 atoms, 75 k-points, bands at 3 k-points): 35 s on 16 vCPUs (AMD EPYC).", "Our DFT code, r²SCAN single point with band energies (7 atoms, 128 k-points, bands at 4 k-points): 7 s on 4 vCPUs (AMD EPYC).", "Our DFT code, r²SCAN DFPT Γ-point phonons, permittivity and Born charges with their ground state (7 atoms, 5×5×5 k-mesh, further k-points of its own for the field's response): 15 s on 16 vCPUs (AMD EPYC).", "pydefect, finite-size charge corrections, 23 runs: 2 to 4 s each on 4 vCPUs (AMD EPYC), summing to 70 s.", "Its runs, timed or not, include those on the perfect crystal, and any on an element, but not those behind its hull of competing phases."]}}